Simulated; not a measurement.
{"formula": "Sr2PdPt4Al3", "space_group": "P-4m2", "property": "relaxed structure and formation energy", "method": {"name": "r²SCAN", "program": "our DFT code", "known_error": "On alloys and other crystals with few anions or none in our tests, it missed measured formation enthalpies by 0.05 eV per atom and volumes by 1.5% on average. Its competing phases and elements may have used any of our builds. Put on one zero, their energies agreed within 0.13 meV per atom in nine of ten, but about one magnetic run in fifty ended in another state."}, "notes": ["A learned potential took the relaxation's first steps, and DFT finished it. No distortion of lower symmetry was looked for, except any that an order of spins or orbitals brings, so the crystal may be unstable against one.", "The values with spin–orbit coupling rest on a further run, with no atom moved. All the others leave it out. In our tests on six compounds, our DFT code and VASP differed by 0.01 eV per atom on average in the coupling's effect on the formation energy.", "The hull is built from a list of measured and predicted phases of these elements, in the same method. Most of those were relaxed by a learned potential and then loosely by DFT, which in a few left the potential's cell as it was.", "In our tests the cohesive energies of 22 transition metals missed by 0.4 eV per atom on average, and a compound carries its elements' errors in proportion.", "The states at the Fermi level are averaged over about 0.1 eV.", "A label such as Pt1 counts that element's sites, in the structure's order.", "Our list of phases has no other structure of this formula, so none was compared."], "values": {"formation_energy_eV_per_atom": -0.942, "energy_above_hull_meV_per_atom": 96, "cohesive_energy_eV_per_atom": 5.06, "band_gap_eV": 0.0, "states_at_fermi_level_per_eV_per_atom": 0.47, "unenhanced_sommerfeld_coefficient_mJ_per_K2_per_mol_of_atoms": 1.11, "density_g_per_cm3": 9.72, "volume_Å3_per_atom": 19.53, "magnetic_order": "none", "formation_energy_with_spin_orbit_eV_per_atom": -0.916, "band_gap_with_spin_orbit_eV": 0.0, "states_at_fermi_level_with_spin_orbit_per_eV_per_atom": 0.44, "dimensions_of_bonding": 3, "is_polar": false, "nearest_neighbours_Å": {"Pt–Al": 2.46, "Pd–Pt": 2.67, "Sr–Pt": 3.17}, "neighbours": {"Sr": "8 Pt (4 at 3.17 and 4 at 3.49 Å), 6 Al (4 at 3.33 and 2 at 3.39 Å) and 2 Pd at 3.39 Å", "Pd": "4 Pt at 2.67 Å, 4 Al at 3.00 Å and 4 Sr at 3.39 Å [distorted cuboctahedron]", "Pt1 and Pt2": "4 Al at 2.51 Å, 4 Pt at 3.00 Å and 4 Sr at 3.49 Å [distorted cuboctahedron]", "Pt3": "3 Al (1 at 2.46 and 2 at 2.67 Å), 2 Pd at 2.67 Å and 4 Sr at 3.17 Å", "Al1": "4 Pt at 2.67 Å, 4 Pd at 3.00 Å and 4 Sr at 3.39 Å [distorted cuboctahedron]", "Al2": "5 Pt (1 at 2.46 and 4 at 2.51 Å) and 4 Sr at 3.33 Å"}, "lowest_mixture_of_other_formulas": [{"formula": "SrPt3Al2", "space_group": "P6/mmm", "share_of_atoms": 0.72, "formation_energy_eV_per_atom": -1.106}, {"formula": "Sr3Pd7Al2", "space_group": "R-3m", "share_of_atoms": 0.12, "formation_energy_eV_per_atom": -0.773, "structure_is_by_analogy": true}, {"formula": "Sr2Pt2Al", "space_group": "C2/c", "share_of_atoms": 0.1, "formation_energy_eV_per_atom": -0.971, "structure_is_by_analogy": true}, {"formula": "SrPd3Al2", "space_group": "P6/mmm", "share_of_atoms": 0.06, "formation_energy_eV_per_atom": -0.858, "structure_is_by_analogy": true}], "energy_above_that_mixture_meV_per_atom": 96}, "structure": {"cell": {"a": 4.245, "c": 10.838}, "sites": [["Sr", "2g", 0, 0.5, 0.2444], ["Pd", "1a", 0, 0, 0], ["Pt", "1c", 0.5, 0.5, 0.5], ["Pt", "1d", 0, 0, 0.5], ["Pt", "2g", 0, 0.5, 0.8502], ["Al", "1b", 0.5, 0.5, 0], ["Al", "2g", 0, 0.5, 0.6234]], "relaxed_in": "r²SCAN", "before_relaxation": {"source": "a calculated one from the Alexandria database", "space_group": "P-4m2", "cell": {"a": 4.323, "c": 10.715}, "sites": [["Sr", "2g", 0, 0.5, 0.2469], ["Pd", "1a", 0, 0, 0], ["Pt", "1c", 0.5, 0.5, 0.5], ["Pt", "1d", 0, 0, 0.5], ["Pt", "2g", 0, 0.5, 0.851], ["Al", "1b", 0.5, 0.5, 0], ["Al", "2g", 0, 0.5, 0.6206]]}}, "notes_on_the_results": {"notes": ["The formation energy is relative to fcc Sr (ferromagnetic in r²SCAN, unlike the real metal; the moments lower that metal by about 8 meV per Sr atom), fcc Pd (ferromagnetic in r²SCAN, unlike the real metal; the moments lower that metal by about 10 meV per Pd atom), fcc Pt and fcc Al.", "No lower state came from starting with parallel or opposed spins. The first, coarse run had moments, which died in the relaxation."]}, "run_times": {"relaxation_and_ground_state": ["The learned potential PET-MAD, first guess at the structure, which DFT may not use (10 atoms): 11 s on 4 vCPUs (AMD EPYC).", "Our DFT code, r²SCAN single point, 9 runs (10 atoms): from 13 s (196 k-points, light settings) to 42 s (432 k-points) on 4 vCPUs (Intel Xeon), summing to 3.9 min.", "Our DFT code, r²SCAN single point, 3 runs (20 atoms, spin-polarised, light settings): from 12 s (98 k-points) to 30 s (128 k-points) on 16 vCPUs, summing to 58 s.", "Our DFT code, r²SCAN relaxation, 3 runs (10 atoms, 6 steps): from 15 s to 25 s (both of those: 196 k-points, spin-polarised) on 16 vCPUs, summing to 61 s.", "Our DFT code, r²SCAN single point with band energies (10 atoms, 256 k-points, bands at 130 k-points): 18 s on 16 vCPUs (Intel Xeon).", "Our DFT code, r²SCAN single point with density of states (10 atoms, 147 k-points, 1,176-point k-mesh for the density of states): 26 s on 16 vCPUs (Intel Xeon).", "Our DFT code, r²SCAN+SOC single point with density of states (10 atoms, 147 k-points, 1,176-point k-mesh for the density of states): 25 s on 16 vCPUs (AMD EPYC).", "Together these used 66 vCPU-minutes."]}}